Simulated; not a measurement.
{"pair": "Sc–Sb", "atomic_numbers": [21, 51], "series": ["Short-range repulsion between Sc and another atom", "Short-range repulsion between Sb and another atom"], "about": "The energy of two neutral atoms as they're pushed together, over that of the separate atoms in the same method. It sets how an ion scatters and slows in plasma etching, sputtering and implantation. Each value is that of the lowest electronic state found with the nuclei at rest. A real collision can be too fast to stay in that state, and can eject electrons, and in a solid the neighbours change the last few eV.", "method": "All-electron calculations in PySCF, spin-unrestricted, with scalar relativity (spin-free X2C), Gaussian nuclei, density fitting and no spin–orbit coupling. The basis is Dyall's uncontracted all-electron triple-zeta one, to which we added even-tempered diffuse functions, and d and f functions in its gaps. It has no counterpoise correction. Of the functionals, r²SCAN is the main one, and only ωB97M-V has a term for dispersion.", "search": "At each distance r²SCAN searched the spins and the numbers of filled σ, π, δ and φ orbitals, in the like double-zeta basis, with real orbitals and the symmetry C2v. It moved one electron at a time, tried the neighbouring distances' configurations and orbitals, and tried opposite spins on the two atoms. The other methods ranked up to twelve of its configurations within 2 eV of its lowest, in that basis. Its own lowest few and each of theirs were then run in the triple-zeta basis, where each method gives its lowest. They all start from r²SCAN's orbitals, so they can miss a state that it puts higher or lacks, as where Hartree–Fock would part the two spins further, or slide into another of the same symmetry. No solution's stability was tested, so one may be a saddle point, and too high. For each free atom, up to eight within 2 eV were run in every method. A d-block atom was also run from every high-spin filling of its s and d orbitals, and of their hybrids. Under about 100 eV, Hartree–Fock then made a like search of its own for the pair, and gives the lower of its two results. MP2 and CCSD(T) weren't run on that search's states.", "correlated_methods": "CCSD(T) is unrestricted MP2 in the triple-zeta basis, plus the difference between CCSD(T) and MP2 in the double-zeta one, without its highest empty orbitals. For the pair it's the lowest over the configurations that are lowest in r²SCAN, ωB97M-V or MP2. A run with an amplitude over 0.6 has broken down, and isn't counted, for the pair or for an atom. CCSD(T) also needs the same Hartree–Fock determinant in both bases. So under 100 eV it isn't given where a jump in the difference between their MP2 correlation energies suggests otherwise, as at about 0.2% of points. MP2 and CCSD(T) correlate the outer 34 of the 72 electrons, and are given only at distances where a gap still lies between those and the rest. In MP2 tests of four heavy pairs that freeze shallow shells, that raised the repulsion by up to 4% at 20 to 110 eV, and by up to 16% at a few eV.", "formulas": "ZBL, Kr–C and Molière aren't calculations of this pair. They're the general screened Coulomb formulas that simulators of sputtering and implantation use, with the last two on Firsov's screening length, as in SDTrimSP's manual (Mutzke et al., report IPP 2019-02).", "numerical_checks": "A sample of 89 pairs was searched again, about twice as widely. Atoms with open d shells are the hardest to search, and there is one such atom in 39 of those pairs, and two in 14. Of the sample's 1845 distances, the second search was over 0.05 eV lower at 5 (at worst by 0.08 eV, for Mg–La at 2.2 Å, or 4% of its energy of 2.11 eV), and the first at 4 (at worst by 0.12 eV, for Br–Zr at 2 Å, or 7.1% of its energy of -1.67 eV). At 24 test geometries of 12 pairs, a much finer grid, exact integrals on the same density, and dropping fewer nearly dependent functions each moved r²SCAN's repulsion by at most 0.004 eV, and at most 0.7%.", "lab_check": "This sort of pair hasn't been checked against measurements, which we have only for pairs of noble gases. Pairs of noble gases missed our check against 26 curves of 14 pairs, which were fitted to the scattering of fast beams between 1954 and 1974, and mostly come from one review (Leonas, Sov. Phys. Usp. 15, 266 (1973)). At the middles of those curves, from 0.4 to 78 eV, r²SCAN's closest approach is off by a mean 5.4% (the mark was 5%, the signed mean is +3.7% and the worst 13%), CCSD(T)'s by 5.4% and the ZBL formula's by 9.7%. In its changes between pairs, of a mean 0.61 Å, r²SCAN is off by 21% (the mark was a third), with the right sign in 219 of the 222 over 0.1 Å.", "free_atoms_in_r²SCAN": {"Sc": {"spin": 1, "highest_filled_level_eV": -3.69}, "Sb": {"spin": 3, "highest_filled_level_eV": -5.83}}, "energies_eV": [{"distance_Å": 0.25, "r²SCAN": 10957.0, "LDA": 10929.9, "PBE0": 10951.9, "ωB97M-V": 10958.2, "Hartree–Fock": 10976.1, "MP2": 10967.7, "CCSD(T)": 10969.1, "ZBL": 10968.3, "Kr–C": 10644.1, "Molière": 10696.4}, {"distance_Å": 0.3, "r²SCAN": 7128.3, "LDA": 7107.3, "PBE0": 7124.2, "ωB97M-V": 7129.1, "Hartree–Fock": 7141.5, "MP2": 7134.3, "CCSD(T)": 7135.4, "ZBL": 7093.3, "Kr–C": 6917.2, "Molière": 7212.2}, {"distance_Å": 0.35, "r²SCAN": 4805.8, "LDA": 4788.6, "PBE0": 4802.9, "ωB97M-V": 4806.8, "Hartree–Fock": 4817.1, "MP2": 4810.3, "CCSD(T)": 4811.4, "ZBL": 4789.6, "Kr–C": 4682.3, "Molière": 5088.1}, {"distance_Å": 0.4, "r²SCAN": 3372.8, "LDA": 3357.6, "PBE0": 3370.6, "ωB97M-V": 3373.9, "Hartree–Fock": 3384.4, "MP2": 3377.3, "CCSD(T)": 3378.3, "ZBL": 3345.0, "Kr–C": 3270.0, "Molière": 3705.3}, {"distance_Å": 0.45, "r²SCAN": 2448.8, "LDA": 2435.2, "PBE0": 2447.1, "ωB97M-V": 2450.1, "Hartree–Fock": 2460.5, "MP2": 2453.5, "CCSD(T)": 2454.5, "ZBL": 2400.2, "Kr–C": 2341.7, "Molière": 2760.4}, {"distance_Å": 0.5, "r²SCAN": 1830.4, "LDA": 1818.7, "PBE0": 1829.3, "ωB97M-V": 1832.1, "Hartree–Fock": 1841.7, "MP2": 1835.0, "CCSD(T)": 1836.3, "ZBL": 1760.7, "Kr–C": 1712.2, "Molière": 2091.3}, {"distance_Å": 0.6, "r²SCAN": 1038.3, "LDA": 1029.3, "PBE0": 1037.4, "ωB97M-V": 1039.8, "Hartree–Fock": 1048.2, "MP2": 1041.4, "CCSD(T)": 1042.6, "ZBL": 998.1, "Kr–C": 962.6, "Molière": 1243.7}, {"distance_Å": 0.7, "r²SCAN": 607.6, "LDA": 600.7, "PBE0": 607.1, "ωB97M-V": 609.1, "Hartree–Fock": 616.2, "MP2": 609.7, "CCSD(T)": 611.0, "ZBL": 596.2, "Kr–C": 570.2, "Molière": 764.1}, {"distance_Å": 0.8, "r²SCAN": 379.5, "LDA": 374.2, "PBE0": 379.3, "ωB97M-V": 380.8, "Hartree–Fock": 387.0, "MP2": 381.0, "CCSD(T)": 382.1, "ZBL": 370.2, "Kr–C": 351.1, "Molière": 480.0}, {"distance_Å": 0.9, "r²SCAN": 249.4, "LDA": 244.9, "PBE0": 249.2, "ωB97M-V": 250.5, "Hartree–Fock": 256.0, "MP2": 250.1, "CCSD(T)": 251.3, "ZBL": 236.9, "Kr–C": 222.6, "Molière": 306.5}, {"distance_Å": 1.0, "r²SCAN": 168.2, "LDA": 164.3, "PBE0": 168.2, "ωB97M-V": 169.3, "Hartree–Fock": 174.7, "MP2": 168.9, "CCSD(T)": 170.0, "ZBL": 155.4, "Kr–C": 144.3, "Molière": 198.2}, {"distance_Å": 1.1, "r²SCAN": 114.2, "LDA": 110.7, "PBE0": 114.2, "ωB97M-V": 115.2, "Hartree–Fock": 120.6, "MP2": 114.8, "CCSD(T)": 115.9, "ZBL": 104.1, "Kr–C": 95.18, "Molière": 129.5}, {"distance_Å": 1.2, "r²SCAN": 77.35, "LDA": 74.13, "PBE0": 77.43, "ωB97M-V": 78.22, "Hartree–Fock": 83.45, "MP2": 77.92, "CCSD(T)": 78.9, "ZBL": 71.06, "Kr–C": 63.58, "Molière": 85.27}, {"distance_Å": 1.3, "r²SCAN": 51.84, "LDA": 49.19, "PBE0": 52.17, "ωB97M-V": 52.95, "Hartree–Fock": 57.48, "MP2": 52.48, "CCSD(T)": 53.38, "ZBL": 49.34, "Kr–C": 42.91, "Molière": 56.56}, {"distance_Å": 1.4, "r²SCAN": 34.56, "LDA": 32.27, "PBE0": 34.96, "ωB97M-V": 35.63, "Hartree–Fock": 39.77, "MP2": 34.98, "CCSD(T)": 36.01, "ZBL": 34.79, "Kr–C": 29.2, "Molière": 37.74}, {"distance_Å": 1.5, "r²SCAN": 23.14, "LDA": 20.91, "PBE0": 23.56, "ωB97M-V": 23.97, "Hartree–Fock": 27.93, "MP2": 23.4, "CCSD(T)": 24.16, "ZBL": 24.88, "Kr–C": 20.0, "Molière": 25.31}, {"distance_Å": 1.6, "r²SCAN": 15.51, "LDA": 13.25, "PBE0": 15.72, "ωB97M-V": 16.05, "Hartree–Fock": 19.66, "MP2": 15.28, "CCSD(T)": 16.1, "ZBL": 18.03, "Kr–C": 13.77, "Molière": 17.05}, {"distance_Å": 1.8, "r²SCAN": 5.805, "LDA": 4.002, "PBE0": 6.097, "ωB97M-V": 6.496, "Hartree–Fock": 9.605, "MP2": 6.228, "CCSD(T)": 6.608, "ZBL": 9.803, "Kr–C": 6.62, "Molière": 7.827}, {"distance_Å": 2.0, "r²SCAN": 0.857, "LDA": -0.732, "PBE0": 1.152, "ωB97M-V": 1.592, "Hartree–Fock": 4.705, "MP2": 0.887, "CCSD(T)": 1.543, "ZBL": 5.543, "Kr–C": 3.226, "Molière": 3.637}, {"distance_Å": 2.2, "r²SCAN": -1.395, "LDA": -2.823, "PBE0": -1.073, "ωB97M-V": -0.578, "Hartree–Fock": 2.138, "MP2": -1.299, "CCSD(T)": -0.754, "ZBL": 3.235, "Kr–C": 1.589, "Molière": 1.707}, {"distance_Å": 2.4, "r²SCAN": -2.144, "LDA": -3.478, "PBE0": -1.79, "ωB97M-V": -1.221, "Hartree–Fock": 0.791, "MP2": -2.003, "CCSD(T)": -1.553, "ZBL": 1.935, "Kr–C": 0.789, "Molière": 0.808}], "closest_approach": {"about": "The turning point of a head-on collision with that energy in the centre-of-mass frame, by interpolating each method's energies.", "values": [{"energy_eV": 1, "distance_Å": {"r²SCAN": 1.991, "LDA": 1.908, "PBE0": 2.01, "ωB97M-V": 2.039, "Hartree–Fock": 2.356, "MP2": 1.993, "CCSD(T)": 2.034, "ZBL": 2.668, "Kr–C": 2.332, "Molière": 2.343}, "formulas'_errors_in_%_of_r²SCAN's_distance": {"ZBL": 34.0, "Kr–C": 17.1, "Molière": 17.7}, "of_the_methods_but_Hartree–Fock": {"spread_in_%_of_r²SCAN's_distance": 6.6, "against_ZBL": "all stop the atoms closer together"}}, {"energy_eV": 3, "distance_Å": {"r²SCAN": 1.895, "LDA": 1.832, "PBE0": 1.907, "ωB97M-V": 1.925, "Hartree–Fock": 2.118, "MP2": 1.902, "CCSD(T)": 1.925, "ZBL": 2.229, "Kr–C": 2.02, "Molière": 2.051}, "formulas'_errors_in_%_of_r²SCAN's_distance": {"ZBL": 17.6, "Kr–C": 6.6, "Molière": 8.2}, "of_the_methods_but_Hartree–Fock": {"spread_in_%_of_r²SCAN's_distance": 4.9, "against_ZBL": "all stop the atoms closer together"}}, {"energy_eV": 10, "distance_Å": {"r²SCAN": 1.697, "LDA": 1.656, "PBE0": 1.702, "ωB97M-V": 1.71, "Hartree–Fock": 1.789, "MP2": 1.701, "CCSD(T)": 1.713, "ZBL": 1.793, "Kr–C": 1.687, "Molière": 1.737}, "formulas'_errors_in_%_of_r²SCAN's_distance": {"ZBL": 5.7, "Kr–C": -0.6, "Molière": 2.3}, "of_the_methods_but_Hartree–Fock": {"spread_in_%_of_r²SCAN's_distance": 3.4, "against_ZBL": "all stop the atoms closer together"}}, {"energy_eV": 30, "distance_Å": {"r²SCAN": 1.435, "LDA": 1.417, "PBE0": 1.439, "ωB97M-V": 1.443, "Hartree–Fock": 1.48, "MP2": 1.438, "CCSD(T)": 1.446, "ZBL": 1.444, "Kr–C": 1.393, "Molière": 1.457}, "formulas'_errors_in_%_of_r²SCAN's_distance": {"ZBL": 0.6, "Kr–C": -2.9, "Molière": 1.5}, "of_the_methods_but_Hartree–Fock": {"spread_in_%_of_r²SCAN's_distance": 2.0, "against_ZBL": "they disagree on the sign"}}, {"energy_eV": 100, "distance_Å": {"r²SCAN": 1.134, "LDA": 1.125, "PBE0": 1.134, "ωB97M-V": 1.137, "Hartree–Fock": 1.151, "MP2": 1.136, "CCSD(T)": 1.139, "ZBL": 1.11, "Kr–C": 1.088, "Molière": 1.162}, "formulas'_errors_in_%_of_r²SCAN's_distance": {"ZBL": -2.1, "Kr–C": -4.1, "Molière": 2.4}, "of_the_methods_but_Hartree–Fock": {"spread_in_%_of_r²SCAN's_distance": 1.2, "against_ZBL": "all stop the atoms farther apart"}}, {"energy_eV": 300, "distance_Å": {"r²SCAN": 0.855, "LDA": 0.851, "PBE0": 0.855, "ωB97M-V": 0.856, "Hartree–Fock": 0.861, "MP2": 0.856, "CCSD(T)": 0.857, "ZBL": 0.846, "Kr–C": 0.834, "Molière": 0.905}, "formulas'_errors_in_%_of_r²SCAN's_distance": {"ZBL": -1.0, "Kr–C": -2.5, "Molière": 5.8}, "of_the_methods_but_Hartree–Fock": {"spread_in_%_of_r²SCAN's_distance": 0.6, "against_ZBL": "all stop the atoms farther apart"}}, {"energy_eV": 1000, "distance_Å": {"r²SCAN": 0.607, "LDA": 0.605, "PBE0": 0.607, "ωB97M-V": 0.607, "Hartree–Fock": 0.609, "MP2": 0.607, "CCSD(T)": 0.608, "ZBL": 0.6, "Kr–C": 0.593, "Molière": 0.644}, "formulas'_errors_in_%_of_r²SCAN's_distance": {"ZBL": -1.2, "Kr–C": -2.3, "Molière": 6.1}, "of_the_methods_but_Hartree–Fock": {"spread_in_%_of_r²SCAN's_distance": 0.4, "against_ZBL": "all stop the atoms farther apart"}}, {"energy_eV": 3000, "distance_Å": {"r²SCAN": 0.4177, "LDA": 0.417, "PBE0": 0.4176, "ωB97M-V": 0.4178, "Hartree–Fock": 0.4183, "MP2": 0.418, "CCSD(T)": 0.418, "ZBL": 0.416, "Kr–C": 0.4126, "Molière": 0.4355}, "formulas'_errors_in_%_of_r²SCAN's_distance": {"ZBL": -0.4, "Kr–C": -1.2, "Molière": 4.3}, "of_the_methods_but_Hartree–Fock": {"spread_in_%_of_r²SCAN's_distance": 0.2, "against_ZBL": "all stop the atoms farther apart"}}]}, "momentum_transfer_cross_section": {"about": "The classical scattering integral of 1 − cos θ over the impact area, at that energy in the centre-of-mass frame, by our own quadrature. A calculated curve counts only where it's positive, so the pair's attraction is left out. The nuclear stopping is the energy that the moving atom loses to one at rest, integrated over the impact area, and so is that area times half its loss in a head-on collision. It's for the elements' mean masses, and leaves out electronic stopping.", "values": [{"energy_eV": 100, "area_Å²": {"r²SCAN": 4.75, "LDA": 4.67, "PBE0": 4.75, "ωB97M-V": 4.77, "MP2": 4.76, "CCSD(T)": 4.79, "ZBL": 4.54, "Kr–C": 4.34, "Molière": 4.87}, "formulas'_errors_in_%_of_r²SCAN's_area": {"ZBL": -4.3, "Kr–C": -8.6, "Molière": 2.7}, "nuclear_stopping": {"Sc on Sb": {"energy_in_the_laboratory_eV": 137, "eV_Å²": {"r²SCAN": 256.0, "ZBL": 245.0}}, "Sb on Sc": {"energy_in_the_laboratory_eV": 371, "eV_Å²": {"r²SCAN": 693.0, "ZBL": 663.0}}}}, {"energy_eV": 300, "area_Å²": {"r²SCAN": 2.83, "LDA": 2.8, "PBE0": 2.83, "ωB97M-V": 2.84, "MP2": 2.84, "CCSD(T)": 2.85, "ZBL": 2.71, "Kr–C": 2.63, "Molière": 3.06}, "formulas'_errors_in_%_of_r²SCAN's_area": {"ZBL": -4.3, "Kr–C": -7.2, "Molière": 8.1}, "nuclear_stopping": {"Sc on Sb": {"energy_in_the_laboratory_eV": 411, "eV_Å²": {"r²SCAN": 458.0, "ZBL": 439.0}}, "Sb on Sc": {"energy_in_the_laboratory_eV": 1113, "eV_Å²": {"r²SCAN": 1240.0, "ZBL": 1190.0}}}}, {"energy_eV": 1000, "area_Å²": {"r²SCAN": 1.44, "LDA": 1.44, "PBE0": 1.44, "ωB97M-V": 1.45, "MP2": 1.45, "CCSD(T)": 1.45, "ZBL": 1.42, "Kr–C": 1.38, "Molière": 1.64}, "formulas'_errors_in_%_of_r²SCAN's_area": {"ZBL": -1.8, "Kr–C": -4.1, "Molière": 13.8}, "nuclear_stopping": {"Sc on Sb": {"energy_in_the_laboratory_eV": 1369, "eV_Å²": {"r²SCAN": 779.0, "ZBL": 765.0}}, "Sb on Sc": {"energy_in_the_laboratory_eV": 3708, "eV_Å²": {"r²SCAN": 2110.0, "ZBL": 2070.0}}}}, {"energy_eV": 3000, "area_Å²": {"r²SCAN": 0.729, "LDA": 0.726, "PBE0": 0.729, "ωB97M-V": 0.729, "MP2": 0.73, "CCSD(T)": 0.731, "ZBL": 0.714, "Kr–C": 0.701, "Molière": 0.809}, "formulas'_errors_in_%_of_r²SCAN's_area": {"ZBL": -2.1, "Kr–C": -3.8, "Molière": 10.9}, "nuclear_stopping": {"Sc on Sb": {"energy_in_the_laboratory_eV": 4108, "eV_Å²": {"r²SCAN": 1180.0, "ZBL": 1160.0}}, "Sb on Sc": {"energy_in_the_laboratory_eV": 11125, "eV_Å²": {"r²SCAN": 3200.0, "ZBL": 3130.0}}}}]}, "electronic_states": {"about": "In r²SCAN. The screening is the energy as a share of the bare nuclei's repulsion. The spin is the excess of electrons with one spin over those with the other, or 2S. Where S² is well over S(S + 1), the determinant mixes several spin states, and its spin needn't be the true ground state's. Other methods' spins are given where their lowest configuration's differs. A dipole is positive if the second atom's end is. The next configuration's energy is over the lowest's, and is given only where one that was run lies within 1 eV. It has to differ in its numbers of σ, π, δ or φ electrons, or of doubly filled orbitals.", "values": [{"distance_Å": 0.25, "screening": 0.178, "electrons": "28 σ, 29 π, 12 δ, 3 φ", "spin": 2, "S²": 2.01, "highest_filled_level_eV": -2.84, "dipole_D": 0.51, "starts_tried": 25}, {"distance_Å": 0.3, "screening": 0.139, "electrons": "30 σ, 30 π, 12 δ", "spin": 2, "S²": 2.01, "highest_filled_level_eV": -4.57, "dipole_D": 2.2, "next_configuration_eV": 0.66, "starts_tried": 18}, {"distance_Å": 0.35, "screening": 0.109, "electrons": "29 σ, 31 π, 12 δ", "spin": 2, "S²": 2.01, "highest_filled_level_eV": -4.61, "dipole_D": 1.34, "next_configuration_eV": 0.38, "starts_tried": 16}, {"distance_Å": 0.4, "screening": 0.0875, "electrons": "28 σ, 32 π, 12 δ", "spin": 0, "S²": 0.0, "highest_filled_level_eV": -4.55, "dipole_D": -3.01, "spin_in_other_methods": {"Hartree–Fock": 2}, "next_configuration_eV": 0.43, "starts_tried": 9}, {"distance_Å": 0.45, "screening": 0.0715, "electrons": "28 σ, 32 π, 12 δ", "spin": 0, "S²": 0.0, "highest_filled_level_eV": -4.43, "dipole_D": -3.52, "next_configuration_eV": 0.72, "starts_tried": 9}, {"distance_Å": 0.5, "screening": 0.0593, "electrons": "29 σ, 31 π, 12 δ", "spin": 2, "S²": 2.01, "highest_filled_level_eV": -3.72, "dipole_D": -5.11, "spin_in_other_methods": {"Hartree–Fock": 4}, "next_configuration_eV": 0.43, "starts_tried": 16}, {"distance_Å": 0.6, "screening": 0.0404, "electrons": "30 σ, 30 π, 12 δ", "spin": 2, "S²": 2.01, "highest_filled_level_eV": -3.67, "dipole_D": -3.47, "starts_tried": 19}, {"distance_Å": 0.7, "screening": 0.0276, "electrons": "30 σ, 30 π, 12 δ", "spin": 2, "S²": 2.01, "highest_filled_level_eV": -3.21, "dipole_D": -1.91, "starts_tried": 22}, {"distance_Å": 0.8, "screening": 0.0197, "electrons": "30 σ, 31 π, 11 δ", "spin": 2, "S²": 2.01, "highest_filled_level_eV": -3.75, "dipole_D": -2.69, "next_configuration_eV": 0.55, "starts_tried": 22}, {"distance_Å": 0.9, "screening": 0.0146, "electrons": "30 σ, 32 π, 10 δ", "spin": 2, "S²": 2.0, "highest_filled_level_eV": -4.6, "dipole_D": -4.76, "next_configuration_eV": 0.02, "starts_tried": 21}, {"distance_Å": 1.0, "screening": 0.0109, "electrons": "30 σ, 32 π, 10 δ", "spin": 2, "S²": 2.01, "highest_filled_level_eV": -4.53, "dipole_D": -5.5, "next_configuration_eV": 0.93, "starts_tried": 20}, {"distance_Å": 1.1, "screening": 0.00815, "electrons": "30 σ, 32 π, 10 δ", "spin": 2, "S²": 2.01, "highest_filled_level_eV": -4.29, "dipole_D": -5.53, "next_configuration_eV": 0.85, "starts_tried": 21}, {"distance_Å": 1.2, "screening": 0.00602, "electrons": "30 σ, 32 π, 10 δ", "spin": 2, "S²": 2.02, "highest_filled_level_eV": -3.24, "dipole_D": -5.14, "next_configuration_eV": 0.43, "starts_tried": 19}, {"distance_Å": 1.3, "screening": 0.00437, "electrons": "31 σ, 32 π, 9 δ", "spin": 2, "S²": 2.01, "highest_filled_level_eV": -3.85, "dipole_D": -2.38, "next_configuration_eV": 0.58, "starts_tried": 18}, {"distance_Å": 1.4, "screening": 0.00314, "electrons": "31 σ, 32 π, 9 δ", "spin": 2, "S²": 2.01, "highest_filled_level_eV": -3.83, "dipole_D": -2.4, "spin_in_other_methods": {"MP2": 0}, "next_configuration_eV": 0.9, "starts_tried": 17}, {"distance_Å": 1.5, "screening": 0.00225, "electrons": "31 σ, 32 π, 9 δ", "spin": 2, "S²": 2.01, "highest_filled_level_eV": -3.4, "dipole_D": -2.19, "spin_in_other_methods": {"LDA": 0, "ωB97M-V": 0, "MP2": 0, "CCSD(T)": 0}, "next_configuration_eV": 0.4, "starts_tried": 20}, {"distance_Å": 1.6, "screening": 0.00161, "electrons": "32 σ, 32 π, 8 δ", "spin": 0, "S²": 0.56, "highest_filled_level_eV": -3.93, "dipole_D": -0.83, "spin_in_other_methods": {"Hartree–Fock": 2}, "next_configuration_eV": 0.0, "starts_tried": 19}, {"distance_Å": 1.8, "screening": 0.000678, "electrons": "32 σ, 32 π, 8 δ", "spin": 0, "S²": 0.48, "highest_filled_level_eV": -4.09, "dipole_D": -2.75, "spin_in_other_methods": {"Hartree–Fock": 2}, "next_configuration_eV": 0.09, "starts_tried": 15}, {"distance_Å": 2.0, "screening": 0.000111, "electrons": "32 σ, 32 π, 8 δ", "spin": 0, "S²": 0.0, "highest_filled_level_eV": -4.26, "dipole_D": -4.6, "spin_in_other_methods": {"Hartree–Fock": 2}, "next_configuration_eV": 0.46, "starts_tried": 15}, {"distance_Å": 2.2, "screening": -0.000199, "electrons": "32 σ, 32 π, 8 δ", "spin": 0, "S²": 0.0, "highest_filled_level_eV": -4.54, "dipole_D": -5.71, "next_configuration_eV": 0.69, "starts_tried": 15}, {"distance_Å": 2.4, "screening": -0.000334, "electrons": "32 σ, 32 π, 8 δ", "spin": 0, "S²": 0.0, "highest_filled_level_eV": -4.34, "dipole_D": -6.34, "next_configuration_eV": 0.44, "starts_tried": 15}]}, "convergence_with_the_basis": [{"distance_Å": 0.4, "r²SCAN_eV": {"double_zeta": 3414.6, "triple_zeta": 3372.8, "quadruple_zeta": 3366.4}, "triple_over_quadruple_in_%": 0.2}, {"distance_Å": 0.9, "r²SCAN_eV": {"double_zeta": 256.2, "triple_zeta": 249.4, "quadruple_zeta": 248.6}, "triple_over_quadruple_in_%": 0.3}, {"distance_Å": 1.4, "r²SCAN_eV": {"double_zeta": 35.34, "triple_zeta": 34.56, "quadruple_zeta": 34.4}, "triple_over_quadruple_in_%": 0.5}, {"distance_Å": 1.8, "r²SCAN_eV": {"double_zeta": 5.925, "triple_zeta": 5.805, "quadruple_zeta": 5.767}, "triple_over_quadruple_in_%": 0.7}], "against_VASP": {"about": "How close VASP's PAW files can come. These are other runs than those above: r²SCAN without spin and with Fermi smearing of 0.3 eV, for the pair and its atoms, so that both codes treat spin and occupations alike. The values are free energies. VASP had its PBE-made files, a cubic box of 11 Å and the stated cutoff. Its error is against PySCF with all electrons, and includes those of its frozen cores, its overlapping spheres, its cutoff and its box, and that of PySCF's basis. The box's reached 3.5% in tests with Cs, at 3 eV. VASP's error is given as a percentage only where the all-electron repulsion is over 3 eV. A null is a run that didn't converge or finish, as VASP's may not where its spheres overlap far.", "values": [{"distance_Å": 0.9, "all_electrons_eV": 248.4, "VASP_eV": {"Sc and Sb at 400 eV": 5.491, "Sc_sv and Sb at 400 eV": 106.2, "Sc_sv_GW and Sb_sv_GW at 900 eV": 295.4}, "error_in_%": {"Sc and Sb at 400 eV": -97.8, "Sc_sv and Sb at 400 eV": -57.2, "Sc_sv_GW and Sb_sv_GW at 900 eV": 18.9}}, {"distance_Å": 1.0, "all_electrons_eV": 167.8, "VASP_eV": {"Sc and Sb at 400 eV": 7.78, "Sc_sv and Sb at 400 eV": 80.0, "Sc_sv_GW and Sb_sv_GW at 900 eV": 186.7}, "error_in_%": {"Sc and Sb at 400 eV": -95.4, "Sc_sv and Sb at 400 eV": -52.3, "Sc_sv_GW and Sb_sv_GW at 900 eV": 11.3}}, {"distance_Å": 1.1, "all_electrons_eV": 113.9, "VASP_eV": {"Sc and Sb at 400 eV": 10.31, "Sc_sv and Sb at 400 eV": 61.52, "Sc_sv_GW and Sb_sv_GW at 900 eV": 119.5}, "error_in_%": {"Sc and Sb at 400 eV": -91.0, "Sc_sv and Sb at 400 eV": -46.0, "Sc_sv_GW and Sb_sv_GW at 900 eV": 4.9}}, {"distance_Å": 1.2, "all_electrons_eV": 76.83, "VASP_eV": {"Sc and Sb at 400 eV": 11.85, "Sc_sv and Sb at 400 eV": 47.63, "Sc_sv_GW and Sb_sv_GW at 900 eV": 78.19}, "error_in_%": {"Sc and Sb at 400 eV": -84.6, "Sc_sv and Sb at 400 eV": -38.0, "Sc_sv_GW and Sb_sv_GW at 900 eV": 1.8}}, {"distance_Å": 1.3, "all_electrons_eV": 51.34, "VASP_eV": {"Sc and Sb at 400 eV": 12.24, "Sc_sv and Sb at 400 eV": 36.73, "Sc_sv_GW and Sb_sv_GW at 900 eV": 51.61}, "error_in_%": {"Sc and Sb at 400 eV": -76.2, "Sc_sv and Sb at 400 eV": -28.5, "Sc_sv_GW and Sb_sv_GW at 900 eV": 0.5}}, {"distance_Å": 1.4, "all_electrons_eV": 34.04, "VASP_eV": {"Sc and Sb at 400 eV": 11.79, "Sc_sv and Sb at 400 eV": 27.88, "Sc_sv_GW and Sb_sv_GW at 900 eV": 34.01}, "error_in_%": {"Sc and Sb at 400 eV": -65.4, "Sc_sv and Sb at 400 eV": -18.1, "Sc_sv_GW and Sb_sv_GW at 900 eV": -0.1}}, {"distance_Å": 1.5, "all_electrons_eV": 22.41, "VASP_eV": {"Sc and Sb at 400 eV": 10.72, "Sc_sv and Sb at 400 eV": 20.52, "Sc_sv_GW and Sb_sv_GW at 900 eV": 22.3}, "error_in_%": {"Sc and Sb at 400 eV": -52.2, "Sc_sv and Sb at 400 eV": -8.4, "Sc_sv_GW and Sb_sv_GW at 900 eV": -0.5}}, {"distance_Å": 1.6, "all_electrons_eV": 14.52, "VASP_eV": {"Sc and Sb at 400 eV": 9.033, "Sc_sv and Sb at 400 eV": 14.35, "Sc_sv_GW and Sb_sv_GW at 900 eV": 14.41}, "error_in_%": {"Sc and Sb at 400 eV": -37.8, "Sc_sv and Sb at 400 eV": -1.2, "Sc_sv_GW and Sb_sv_GW at 900 eV": -0.7}}, {"distance_Å": 1.8, "all_electrons_eV": 4.926, "VASP_eV": {"Sc and Sb at 400 eV": 3.973, "Sc_sv and Sb at 400 eV": 5.14, "Sc_sv_GW and Sb_sv_GW at 900 eV": 4.885}, "error_in_%": {"Sc and Sb at 400 eV": -19.3, "Sc_sv and Sb at 400 eV": 4.3, "Sc_sv_GW and Sb_sv_GW at 900 eV": -0.8}}, {"distance_Å": 2.0, "all_electrons_eV": 0.043, "VASP_eV": {"Sc and Sb at 400 eV": -0.216, "Sc_sv and Sb at 400 eV": 0.109, "Sc_sv_GW and Sb_sv_GW at 900 eV": 0.04}}, {"distance_Å": 2.2, "all_electrons_eV": -2.212, "VASP_eV": {"Sc and Sb at 400 eV": -2.332, "Sc_sv and Sb at 400 eV": -2.171, "Sc_sv_GW and Sb_sv_GW at 900 eV": -2.197}}]}, "run_times": ["a free atom's levels in PySCF, in r²SCAN and then Hartree–Fock, to choose its frozen core, 2 runs (1 atoms): 15 to 17 s each on 16 vCPUs (AMD EPYC).", "all-electron runs of a free atom in PySCF: a search of its configurations in r²SCAN, and then LDA, PBE0, ωB97M-V, Hartree–Fock, MP2 and CCSD(T), 2 runs (1 atoms): 42 to 54 s each on 16 vCPUs (AMD EPYC).", "all-electron runs of the pair at each distance in PySCF: a search of its configurations in r²SCAN, and then LDA, PBE0, ωB97M-V, Hartree–Fock, MP2 and CCSD(T) (2 atoms): 6,922 s on 32 vCPUs (Intel Xeon).", "a search of the pair's configurations, in all-electron Hartree–Fock in PySCF (2 atoms): 4,713 s on 16 vCPUs (AMD EPYC).", "all-electron runs of a free atom in PySCF, from each high-spin filling of its s and d orbitals: r²SCAN, LDA, PBE0, ωB97M-V, Hartree–Fock, MP2 and CCSD(T) (1 atoms): 57 s on 16 vCPUs (AMD EPYC).", "all-electron r²SCAN single points without spin in PySCF, of the pair and its atoms (2 atoms): 196 s on 16 vCPUs (AMD EPYC)."]}